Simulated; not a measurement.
{"formula": "Ca4Rh", "space_group": "Pm-3m", "property": "orbital make-up of the electronic states", "method": {"name": "r²SCAN, with Löwdin's projections of the states", "program": "our DFT code", "known_error": "In our tests on 61 crystals, our DFT code and VASP agreed within 0.05 eV on a centre and 1 point on a share nine times in ten, but another choice of orbitals often changes a share by 10 to 60% of itself, and typically moves a centre by 0.1 eV, or by 0.3 for an early metal's d and 0.7 for a metal's p."}, "notes": ["Our DFT code projects the states on free atoms' orbitals, made orthogonal by Löwdin's method, and our own script averages over energy, so counts and shares are approximate.", "A shell's centre is the mean energy of the middle 80% of its filled states, over all its element's atoms, and its marks are the means around their 10% and 90% points. Its count includes its share of the bonds, so a formally empty shell has one too.", "Energies are from the Fermi level, and states are counted down to −12 eV. A shell may have gaps between its marks, so its centre is a mean and needn't be a level. Weight in a distant band can pull a mark far out, and the centre too.", "Densities of states are of both spins, and are converged to about 5%, except beside narrow peaks and in dips. Those at the Fermi level are averaged over about 0.1 eV, so beside a steep edge they take in its tail.", "The rest of the states lies in shells that aren't named, such as most elements' outer s, or in no orbital, as between the atoms. Most metals' empty p shells aren't projected on, so their neighbours' counts and shares take in part of that weight.", "The empty d shell of Ca is projected on for the shares, and not for the counts.", "The d shell of Ca is wide enough to take in part of the neighbours' states, so its weight at the Fermi level can be too high."], "caution": "The crystal's structure or ground state is in some doubt; see the notes after the results.", "structure": {"cell": {"a": 5.59}, "sites": [["Ca", "1a", 0, 0, 0], ["Ca", "3c", 0, 0.5, 0.5], ["Rh", "1b", 0.5, 0.5, 0.5]], "relaxed_in": "r²SCAN", "starting_structure": "a calculated one from the Alexandria database"}, "values": {"filled_shells": {"Rh 4d": {"electrons_per_atom": 9.2, "centre_eV": -1.84, "lower_mark_eV": -2.1, "upper_mark_eV": -1.3}}, "states_at_the_fermi_level_per_eV_per_atom": 0.74, "mean_states_per_eV_per_atom_in_ranges_from_the_fermi_level": {"−1.5 to 0 eV": 0.71, "−0.3 to 0 eV": 0.71, "0 to 0.3 eV": 0.75, "0 to 1.5 eV": 0.92}, "shares_at_the_fermi_level_percent": {"Ca 3d": 61, "Rh 4d": 6, "the rest": 33}, "states_at_the_fermi_level_per_eV_per_atom_of_its_element": {"Ca 3d": 0.56, "Rh 4d": 0.22}}, "ground_state": {"method": "r²SCAN", "program": "our DFT code", "energy_above_hull_meV_per_atom": 56, "magnetic_order": "none"}, "notes_on_the_results": {"notes": ["Within 1.5 eV of the Fermi level the density of states, per eV and atom and averaged over about 0.1 eV, is highest (1.48) at the upper end of that range. Within 1.5 eV of the Fermi level it is lowest (0.39) at +0.45 eV.", "The remaining notes are on the crystal's structure and ground state.", "Another structure of this formula, one from Alexandria in space group Cmce, lies 27 meV per atom below the crystal."]}, "run_times": {"this_property": ["Our DFT code, r²SCAN single point with density of states, 2 runs (5 atoms, 7×7×7 k-mesh, 12×12×12 k-mesh for the density of states): 20 to 24 s each on 4 vCPUs (Intel Xeon).", "Of these, the runs added for the analysis of the shells (methods run: r²SCAN) used 96 vCPU-seconds.", "Of these, the runs added for the analysis of the Fermi level (methods run: r²SCAN) used 80 vCPU-seconds.", "A calculation may also rest on runs that weren't added for it."]}}